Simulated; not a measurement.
{"formula": "MnNi2Cu", "space_group": "P4/mmm", "property": "orbital make-up of the electronic states", "method": {"name": "r²SCAN, with Löwdin's projections of the states", "program": "our DFT code", "known_error": "In our tests on 61 crystals, our DFT code and VASP agreed within 0.05 eV on a centre and 1 point on a share nine times in ten, but another choice of orbitals often changes a share by 10 to 60% of itself, and typically moves a centre by 0.1 eV, or by 0.3 for an early metal's d and 0.7 for a metal's p."}, "notes": ["Our DFT code projects the states on free atoms' orbitals, made orthogonal by Löwdin's method, and our own script averages over energy, so counts and shares are approximate.", "A shell's centre is the mean energy of the middle 80% of its filled states, over all its element's atoms, and its marks are the means around their 10% and 90% points. Its count includes its share of the bonds, so a formally empty shell has one too.", "Energies are from the Fermi level, and states are counted down to −12 eV. A shell may have gaps between its marks, so its centre is a mean and needn't be a level. Weight in a distant band can pull a mark far out, and the centre too.", "Densities of states are of both spins, and are converged to about 5%, except beside narrow peaks and in dips. Those at the Fermi level are averaged over about 0.1 eV, so beside a steep edge they take in its tail.", "The rest of the states lies in shells that aren't named, such as most elements' outer s, or in no orbital, as between the atoms. Most metals' empty p shells aren't projected on, so their neighbours' counts and shares take in part of that weight.", "The remaining notes are on the crystal's structure and ground state.", "r²SCAN can give a metal moments that are too large, or that the real one lacks, and can choose the wrong order."], "structure": {"cell": {"a": 3.633, "c": 3.465}, "sites": [["Mn", "1a", 0, 0, 0], ["Ni", "2e", 0, 0.5, 0.5], ["Cu", "1c", 0.5, 0.5, 0]], "relaxed_in": "r²SCAN", "starting_structure": "a calculated one from the Alexandria database"}, "values": {"filled_shells": {"Mn 3d": {"electrons_per_atom": 5.7, "centre_eV": -2.68, "lower_mark_eV": -4.6, "upper_mark_eV": -0.8}, "Ni 3d": {"electrons_per_atom": 8.9, "centre_eV": -1.76, "lower_mark_eV": -3.8, "upper_mark_eV": -0.5}, "Cu 3d": {"electrons_per_atom": 9.7, "centre_eV": -3.2, "lower_mark_eV": -4.4, "upper_mark_eV": -1.5}}, "states_at_the_fermi_level_per_eV_per_atom": 0.72, "mean_states_per_eV_per_atom_in_ranges_from_the_fermi_level": {"−1.5 to 0 eV": 1.92, "−0.3 to 0 eV": 0.97, "0 to 0.3 eV": 0.39, "0 to 1.5 eV": 0.37}, "shares_at_the_fermi_level_percent": {"Ni 3d": 70, "Cu 3d": 11, "Mn 3d": 6, "the rest": 13}, "states_at_the_fermi_level_per_eV_per_atom_of_its_element": {"Mn 3d": 0.18, "Ni 3d": 1.0, "Cu 3d": 0.31}}, "ground_state": {"method": "r²SCAN", "program": "our DFT code", "energy_above_hull_meV_per_atom": 41, "magnetic_order": "ferromagnetic"}, "notes_on_the_results": {"notes": ["Within 1.5 eV of the Fermi level the density of states, per eV and atom and averaged over about 0.1 eV, is highest (3.00) at −1.10 eV. Within 1.5 eV of the Fermi level it is lowest (0.20) at +0.75 eV."]}, "run_times": {"this_property": ["Our DFT code, r²SCAN single point with density of states (4 atoms, 10×10×10 k-mesh, 6,156-point k-mesh for the density of states, spin-polarised): 68 s on 4 vCPUs (AMD EPYC)."]}}